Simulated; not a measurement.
{"formula": "MgGaAlTe2Se2", "space_group": "P1", "property": "lattice thermal conductivity", "of": {"temperature_K": 600}, "method": {"name": "the phonons' Boltzmann equation with three-phonon, four-phonon and isotope scattering, and wave-like tunnelling between branches, on forces from r²SCAN+rVV10", "program": "The DFT code, phono3py 4.13 and FourPhonon 1.3, with our own scripts for the force constants", "known_error": "In our test of r²SCAN near 300 K on 44 crystals that are bonded in three dimensions, it lay typically 13% above single crystals' measured values and 50% above polycrystals', and one in ten was off by a factor of 2."}, "notes": ["Ga and Al are ordered here on sites with like surroundings, over which a real sample may mix them at random. The conductivity is the ordered model's. Scattering by disorder is left out, so the disordered alloy's may be several times lower, above all where it mixes unlike masses.", "The conductivity is a mean over directions, for the perfect lattice as it is at 0 K, whether or not that survives to this temperature.", "The force constants were fitted to the forces in 296 randomly displaced supercells, with Born charges found by perturbation theory with r²SCAN.", "The strongest bonds set the cubic forces' share, which says little of a loosely held atom.", "The carriers' medians are weighted by the heat that each mode carries, and that of the free path needn't be the product of the other two. These medians follow whichever modes still carry the heat, so more scattering can raise them.", "Branches are counted from the lowest at each wavevector.", "The phonons' mesh has 1,859 wavevectors, and a listed mode's share of the heat is that of all its equivalent wavevectors together. The modes nearest Γ also stand for the longer waves that the mesh misses, so their shares, and those of the lowest frequencies, depend on the mesh. The four-phonon rates are sampled at random, so the lifetime and share of a mode that is scattered mostly that way can be far off.", "Tunnelling between branches is in the conductivity, and is left out of the shares of the heat and of the medians.", "An element's sites are numbered in the order in which the structure lists them.", "Wavevectors q are in the reciprocal axes of the conventional cell.", "The values leave out spin–orbit coupling.", "The remaining notes are on the crystal's structure and ground state.", "The gap in r²SCAN+rVV10 is typically 20 to 30% too narrow, by our tests."], "values": {"conductivity_W_per_m_K": 2.8, "conductivity_by_axis_W_per_m_K": {"a": 2.4, "b": 2.5, "c": 3.3}, "principal_conductivities_W_per_m_K": [2.4, 2.5, 3.6], "isotopically_pure_conductivity_W_per_m_K": 2.8, "conductivity_in_100_nm_grains_W_per_m_K": 1.9, "conductivity_by_axis_within_one_100_nm_grain_W_per_m_K": {"a": 1.6, "b": 1.6, "c": 2.1}, "frequency_below_which_heat_is_carried_in_100_nm_grains_cm-1": {"50%": 42, "90%": 87}, "percent_of_heat_by_the_lowest_three_branches_in_100_nm_grains": 78, "lattice_thermal_diffusivity_mm2_per_s": 2.0, "isochoric_heat_capacity_MJ_per_m3_K": 1.42, "heat_carriers": {"median_free_path_nm": 42, "median_speed_km_per_s": 2.0, "median_lifetime_ps": 20, "percent_of_heat_capacity_that_carries_half_the_heat": 1.2}, "frequency_below_which_heat_is_carried_cm-1": {"50%": 35, "90%": 78}, "percent_of_heat_by_frequency_cm-1": {"0 to 10": 4, "10 to 20": 17, "20 to 30": 18, "30 to 40": 21, "40 to 50": 16, "50 to 60": 7, "60 to 70": 4, "70 to 80": 3, "80 to 90": 4, "90 to 100": 2, "over 100": 3}, "percent_of_heat_by_branch": {"1": 33, "2": 29, "3": 23, "4": 2, "5": 2, "6": 3, "7 to 21": 8}, "modes_that_carry_the_most_heat": [{"branch": 3, "at": "q = (0, 1/13, 0)", "equivalent_wavevectors": 2, "frequency_cm-1": 17, "speed_km_per_s": 3.5, "lifetime_ps": 77, "percent_of_heat": 1.3}, {"branch": 1, "at": "q = (1/13, 0, 0)", "equivalent_wavevectors": 2, "frequency_cm-1": 9, "speed_km_per_s": 2.4, "lifetime_ps": 150, "percent_of_heat": 1.3}, {"branch": 1, "at": "q = (0, 1/13, 0)", "equivalent_wavevectors": 2, "frequency_cm-1": 8, "speed_km_per_s": 2.5, "lifetime_ps": 150, "percent_of_heat": 1.3}, {"branch": 3, "at": "q = (1/13, 0, 0)", "equivalent_wavevectors": 2, "frequency_cm-1": 18, "speed_km_per_s": 3.7, "lifetime_ps": 59, "percent_of_heat": 1.2}, {"branch": 3, "at": "q = (0, 0, 1/11)", "equivalent_wavevectors": 2, "frequency_cm-1": 19, "speed_km_per_s": 3.6, "lifetime_ps": 64, "percent_of_heat": 1.2}, {"branch": 3, "at": "q = (0, 1/13, −1/11)", "equivalent_wavevectors": 2, "frequency_cm-1": 22, "speed_km_per_s": 4.1, "lifetime_ps": 42, "percent_of_heat": 1.1}, {"branch": 3, "at": "q = (1/13, 0, −1/11)", "equivalent_wavevectors": 2, "frequency_cm-1": 21, "speed_km_per_s": 3.8, "lifetime_ps": 46, "percent_of_heat": 1.0}, {"branch": 1, "at": "q = (1/13, 0, −1/11)", "equivalent_wavevectors": 2, "frequency_cm-1": 8, "speed_km_per_s": 1.8, "lifetime_ps": 200, "percent_of_heat": 1.0}], "heat_capacity_weighted_anharmonic_linewidth_percent_of_frequency": 2.2, "cubic_forces_at_classical_thermal_displacements_percent_of_harmonic": 26, "four_phonon_percent_of_heat_carrying_phonons_scattering": 15, "tunnelling_percent_of_conductivity": 3}, "structure": {"cell": {"a": 5.929, "b": 5.993, "c": 6.935, "alpha": 114.31, "beta": 114.51, "gamma": 90.22}, "sites": [["Mg", "1a", 0, 0, 0], ["Ga", "1a", 0.5007, 0.4612, 0.0058], ["Al", "1a", 0.7255, 0.2263, 0.5034], ["Te", "1a", 0.1303, 0.5826, 0.7235], ["Te", "1a", 0.8858, 0.8428, 0.2822], ["Se", "1a", 0.3891, 0.3687, 0.2694], ["Se", "1a", 0.5996, 0.1052, 0.7407]], "relaxed_in": "r²SCAN+rVV10", "starting_structure": "a calculated one from the Open Quantum Materials Database"}, "ground_state": {"method": "r²SCAN+rVV10", "program": "dft", "energy_above_hull_meV_per_atom": 45, "magnetic_order": "none"}, "notes_on_the_results": {"notes": ["The direction of the lowest principal value lies 26° from a.", "The conductivity would be 19% higher without four-phonon scattering, and 1% lower in the relaxation-time approximation.", "Our own correction for the longest sound waves, which phono3py's mesh samples poorly, gives 9% of the conductivity.", "The grains' walls are taken to scatter every phonon. The conductivity in grains includes 0.07 W/(m K) of tunnelling, which was calculated again with the walls' scattering added to the modes' widths. The values by axis within one grain include tunnelling.", "By the fitted force constants, the lowest optical mode at Γ is 68 cm⁻¹, with 61% of its kinetic energy on Te (43% on Te1 and 18% on Te2) and 24% on Se (18% on Se2); and the lowest mode of the waves that double the cell, at q = (0, 1/2, 1/2), is 37 cm⁻¹, with 59% of its kinetic energy on Te (32% on Te2 and 27% on Te1), 20% on Se (15% on Se2) and 12% on Ga. Under 40 cm⁻¹ the fit can be off by tens of cm⁻¹, and can hide a weak instability. A mode can be low because its atoms are heavy, so these shares needn't show which atom is held most loosely.", "A separate calculation of its harmonic spectrum, by frozen waves, found no imaginary mode at its own wavevectors."]}, "run_times": {"this_property": ["Drawing of randomly displaced supercells: 1 s on 4 vCPUs (Intel Xeon).", "r²SCAN+rVV10 single point, 188 runs: from 6 s (35 atoms, 6 k-points) to 17 s (21 atoms, 36 k-points) on 16 vCPUs, summing to 34 min.", "r²SCAN+rVV10 single point, 112 runs: from 16 s (21 atoms, 12 k-points) to 28 s (28 atoms, 2×2×2 k-mesh) on 4 vCPUs (AMD EPYC), summing to 39 min.", "r²SCAN DFPT permittivity and Born charges with their ground state (7 atoms, 96 k-points, further k-points of its own for the field's response): 27 s on 16 vCPUs (AMD EPYC).", "phono3py and FourPhonon, phonon Boltzmann transport with three-phonon scattering and randomly sampled four-phonon processes, after a fit of force constants to given forces (7 atoms, 1,859 three-phonon q-points): 13 min on 16 vCPUs (Intel Xeon).", "Together these used 15 vCPU-hours."]}}